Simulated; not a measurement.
{"formula": "TaMoSb", "space_group": "P4/nmm", "property": "orbital make-up of the electronic states", "method": {"name": "r²SCAN+rVV10, with Löwdin's projections of the states", "program": "our DFT code", "known_error": "In our tests on 61 crystals, our DFT code and VASP agreed within 0.05 eV on a centre and 1 point on a share nine times in ten, but another choice of orbitals often changes a share by 10 to 60% of itself, and typically moves a centre by 0.1 eV, or by 0.3 for an early metal's d and 0.7 for a metal's p."}, "notes": ["Our DFT code projects the states on free atoms' orbitals, made orthogonal by Löwdin's method, and our own script averages over energy, so counts and shares are approximate.", "A shell's centre is the mean energy of the middle 80% of its filled states, over all its element's atoms, and its marks are the means around their 10% and 90% points. Its count includes its share of the bonds, so a formally empty shell has one too.", "Energies are from the Fermi level, and states are counted down to −17 eV. A shell may have gaps between its marks, so its centre is a mean and needn't be a level. Weight in a distant band can pull a mark far out, and the centre too.", "Densities of states are of both spins, and are converged to about 5%, except beside narrow peaks and in dips. Those at the Fermi level are averaged over about 0.1 eV, so beside a steep edge they take in its tail.", "The rest of the states lies in shells that aren't named, such as most elements' outer s, or in no orbital, as between the atoms. Most metals' empty p shells aren't projected on, so their neighbours' counts and shares take in part of that weight.", "These states are calculated without spin–orbit coupling, which would split Sb 5p and Ta 5d."], "values": {"filled_shells": {"Ta 5d": {"electrons_per_atom": 3.9, "centre_eV": -2.31, "lower_mark_eV": -4.3, "upper_mark_eV": -0.9}, "Mo 4d": {"electrons_per_atom": 5.4, "centre_eV": -2.37, "lower_mark_eV": -5.1, "upper_mark_eV": -0.7}, "Sb 5s": {"electrons_per_atom": 1.7, "centre_eV": -9.27, "lower_mark_eV": -11.4, "upper_mark_eV": -2.6}, "Sb 5p": {"electrons_per_atom": 3.2, "centre_eV": -3.41, "lower_mark_eV": -6.5, "upper_mark_eV": -1.0}}, "states_at_the_fermi_level_per_eV_per_atom": 0.56, "mean_states_per_eV_per_atom_in_ranges_from_the_fermi_level": {"−1.5 to 0 eV": 0.8, "−0.3 to 0 eV": 0.28, "0 to 0.3 eV": 0.77, "0 to 1.5 eV": 0.49}, "shares_at_the_fermi_level_percent": {"Mo 4d": 46, "Ta 5d": 21, "Sb 5p": 20, "Sb 5s": 4, "the rest": 8}, "states_at_the_fermi_level_per_eV_per_atom_of_its_element": {"Ta 5d": 0.36, "Mo 4d": 0.78, "Sb 5s": 0.069, "Sb 5p": 0.34}}, "structure": {"origin_choice": 2, "cell": {"a": 3.329, "c": 10.694}, "sites": [["Ta", "2c", 0.25, 0.25, 0.0779], ["Mo", "2c", 0.25, 0.25, 0.7842], ["Sb", "2c", 0.25, 0.25, 0.3622]], "relaxed_in": "r²SCAN+rVV10", "starting_structure": "a calculated one from the Alexandria database"}, "ground_state": {"method": "r²SCAN+rVV10", "program": "our DFT code", "energy_above_hull_meV_per_atom": 106, "magnetic_order": "none"}, "notes_on_the_results": {"notes": ["Within 1.5 eV of the Fermi level the density of states, per eV and atom and averaged over about 0.1 eV, is highest (1.37) at −1.25 eV. It stays above half of that from −2.58 to −0.43 eV, which reaches beyond those 1.5 eV. Within 1.5 eV of the Fermi level it is lowest (0.22) at −0.20 eV."]}, "run_times": {"this_property": ["Our DFT code, r²SCAN+rVV10 single point with density of states (6 atoms, 484 k-points, 2,400-point k-mesh for the density of states): 10 s on 16 vCPUs (AMD EPYC)."]}}